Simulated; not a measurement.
{"fragment": "AlCpI2", "formula": "AlC5H5I2", "abbreviations": {"Cp": "cyclopentadienyl, C5H5"}, "face": "η₂-CuAl(001)", "about": "Part of a network of reactions for the thermal atomic layer deposition of CuAl on itself. The slab was cut from the crystal at rev-vdW-DF2's lattice (a = 12.064, b = 4.085, c = 6.914 Å), and is 11.3 Å thick, with its lowest 70% of atoms held and Al and Cu outermost. That cell is monoclinic, with β = 124.9°. In rev-vdW-DF2 it had the lowest surface energy of 43 endings of 6 low-index faces that aren't polar, each in its smallest cell, at chemical potentials midway between those of the film's equilibria with its two neighbouring solids. In rev-vdW-DF2's tests of this slab with Cl, CO and an adatom, a finer k-mesh than the energies' moved an energy of adsorption by up to 0.02 eV (1.6%), a wider cell (where the site was the same) by 0.01 eV (1.1%), and more held layers by 0.05 eV (3.6%), where the percentages are of those energies' mean size. The film is taken to be this form of the crystal, though it may grow in another, or be amorphous.", "method": "Plane-wave PAW DFT. rev-vdW-DF2 made the structures and vibrations, from starts that learned potentials proposed, and r²SCAN+rVV10, optB88-vdW and RPBE are single points on those structures. optB88-vdW is close kin to rev-vdW-DF2, so their agreement shows little, and RPBE has no dispersion, so it binds large fragments too weakly. A star marks what is adsorbed. Each fragment is alone in its cell on a clean face, where a film that grows is crowded and rough. Energies are electronic, with no zero-point energy unless they say so. The slab is Al60Cu55, with its lowest 80 atoms held, in a cell of 1.23 nm² by 30 Å, with a dipole correction. Its k-mesh is 2×2 shifted for structures and 3×3 shifted for energies, which are extrapolated from a Gaussian smearing of 0.2 eV. Each energy had a search for lower electronic states. rev-vdW-DF2's also tested for a magnet, and the other methods have spin only where it found one. Free molecules and solids were relaxed in rev-vdW-DF2 too, in cells and meshes of their own, and each method has one cutoff for them and the slab. Atoms count as bonded within 1.22 times the sum of their covalent radii plus 0.1 Å, and hollows of different stacking aren't told apart. Wavenumbers are with the slab held still, so by the reduced mass the stretch of a bond to one of its atoms is too low, by up to about half where that atom is much the lighter.", "search": "The learned potential PET-MAD relaxed 112 starts, which were made by docking it at random sites. It then tried 96 changes to the lowest. Another learned potential relaxed 144 more starts. DFT relaxed 6 of the proposed structures. Its state came from none of those searches' starts, but from a second search or a saddle's descent.", "known_errors": ["Against 9 binding energies of H, O and small molecules on Ru, Rh and Ir, derived from measurements, the mean absolute error was 0.33 eV (29% of the mean size) in rev-vdW-DF2, 0.49 (43%) in r²SCAN+rVV10, 0.33 (29%) in optB88-vdW and 0.29 (25%) in RPBE. In rev-vdW-DF2, all of them were too strong. RPBE's error is mostly that of NH₃ and two alkanes, which it binds too weakly or not at all. In rev-vdW-DF2, 7 differences between them of over 0.2 eV (0.61 on average) were 25% off, and 100% had the right sign. So rev-vdW-DF2 missed our pass mark (0.2 eV and 25%, with differences under 50% off and 85% right in sign). Trends between faces are barely tested. No measured case had a halogen, a precursor or a large ligand, or was on Mo or a compound.", "In all 26 whole reactions that were checked against tabulated enthalpies (of metal halides, carbonyls and RuO₄), all four methods put the way from the gaseous precursor to the film too far uphill, by a mean 1.6 to 1.9 eV a molecule (47% to 57% of the mean size). Their spread doesn't show this error, and how it's shared among the steps is unknown.", "A random 75 early fragments were searched again, about three times as hard and from another seed. In rev-vdW-DF2 that found a state over 0.1 eV lower (3% of a mean formation energy) in 6 of them, by at most 0.8 eV. The larger ones among them had had about 50 to 65 starts on PET-MAD, where later ones have 112."], "first_starts_that_became_something_else_on_PET-MAD": {"Al(Cp)* + 2 I*": 57, "AlCpI* + I*": 5}, "adsorption_energy_eV": {"reaction": "AlCpI2(g) → AlCpI2*", "rev-vdW-DF2": -2.68, "r²SCAN+rVV10": -2.62, "optB88-vdW": -2.85, "RPBE": -1.03, "range": "1.82 eV, 79% of their mean size (0.23 eV without RPBE)", "signs": "agree"}, "formation_energy_eV": {"reaction": "Al(solid) + 5 CH4(g) + 2 HI(g) → AlCpI2* + 8.5 H2(g)", "rev-vdW-DF2": 1.2, "r²SCAN+rVV10": 1.82, "optB88-vdW": 0.83, "RPBE": 3.59, "range": "2.76 eV, 148% of their mean size (0.99 eV without RPBE)", "signs": "agree"}, "desorption": {"about": "Whole, by detailed balance with an ideal gas, assuming that every collision sticks with no barrier, on 15 sites a nm². It may react sooner. The adsorbate's atoms vibrate harmonically on a rigid slab, with imaginary modes and those under 50 cm⁻¹ raised to that, which understates the entropy of what is loosely bound.", "°C": [200, 300, 400], "rev-vdW-DF2_zero_point_change_on_adsorbing_eV": -0.05, "free_energy_of_adsorption_at_10_Pa_eV": {"rev-vdW-DF2": [-1.2, -0.89, -0.58], "r²SCAN+rVV10": [-1.14, -0.83, -0.52], "optB88-vdW": [-1.37, -1.06, -0.75], "RPBE": [0.45, 0.76, 1.07]}, "log10_rate_constant_per_s": {"rev-vdW-DF2": [-9.2, -4.2, -0.8], "r²SCAN+rVV10": [-8.6, -3.7, -0.4], "optB88-vdW": [-11.0, -5.7, -2.1], "RPBE": [8.4, 10.3, 11.5], "range": [19.4, 16.0, 13.6], "range_without_RPBE": [2.4, 2.0, 1.7]}}, "in_rev-vdW-DF2": {"bonded": "Al to 2 Al and 1 Cu; C to 1 Al (×4); I to 1 Al (×2)", "bonds_to_the_slab_Å": {"Al1–Cu(s)": [2.37], "Al1–Al(s)": [3.03, 3.03], "C2–Al(s)": [2.49], "C4–Al(s)": [2.11], "C8–Al(s)": [2.11], "C10–Al(s)": [2.49], "I12–Al(s)": [2.86], "I13–Al(s)": [2.86]}, "own_bonds_Å": {"C2–C4": 1.49, "Al1–C6": 1.98, "C4–C6": 1.57, "C6–C8": 1.57, "C2–C10": 1.38, "C8–C10": 1.49, "Al1–I12": 2.69, "Al1–I13": 2.69}, "bader_charge_e": -1.53, "bader_charges_e": {"Al1": 1.93, "C2": -0.2, "C4": -0.54, "C6": -0.61, "C8": -0.54, "C10": -0.2, "I12": -0.75, "I13": -0.75}, "work_function_eV": {"clean": 4.09, "with_it": 4.16}, "d_band_centre_of_the_bonded_atoms_when_clean_eV": -3.45, "largest_move_of_a_slab_atom_Å": 0.42, "wavenumbers_cm-1": "24 38 50 71 73 85 111 152 193 239 264 268 302 325 423 564 609 700 749 753 809 857 890 926 958 976 977 1041 1069 1138 1203 1219 1293 1456 2863 2958 2960 3056 3073", "poses_and_their_eV_above_it_on_the_structures_mesh": [["Al to 2 Al and 1 Cu; C to 1 Al (×4); I to 1 Al (×2)", 0.0], ["Al to 1 Al and 1 Cu; C to 1 Al; I to 1 Al (×2)", 0.07], ["Al to 1 Al and 1 Cu; I to 1 Al (×2)", 0.07], ["Al to 1 Al and 1 Cu; C to 1 Al; I to 1 Al (×2)", 0.22]], "structure_Å": "Al1 0.00 0.00 2.07; C2 2.65 3.13 2.22; H3 3.64 3.59 2.32; C4 2.41 1.66 2.25; H5 3.13 1.14 2.91; C6 0.94 1.59 2.78; H7 0.96 1.62 3.89; C8 0.29 2.91 2.25; H9 -0.51 3.29 2.91; C10 1.46 3.83 2.22; H11 1.38 4.92 2.31; I12 0.96 -2.40 2.81; I13 -2.57 -0.32 2.81; Al(s) 1.23 -1.86 0.02; Al(s) -2.22 0.18 0.02; Cu(s) 0.21 0.36 -0.26; Al(s) 2.52 4.27 0.01; Al(s) 2.65 0.77 0.35; Al(s) -0.60 2.69 0.35"}, "notes_on_the_results": {"doubts": ["It has a ring that lies on the slab, and holds its Al by only one carbon, so it's well on the way to splitting."]}, "run_times": ["a search for a fragment's poses with the learned potential PET-MAD (128 atoms): 1,232 s on 16 vCPUs (AMD EPYC).", "relaxations with a learned potential, and not DFT (128 atoms): 31 s on one shared H100.", "rev-vdW-DF2 relaxation of a slab, 7 runs (115 to 128 atoms): 109 to 877 s each on 16 vCPUs (AMD EPYC, Intel Xeon).", "rev-vdW-DF2 single point on a slab, with a search for lower electronic states, 4 runs (115 to 128 atoms): 36 to 1,517 s each on 16 vCPUs (AMD EPYC, Intel Xeon).", "r²SCAN+rVV10 single point on a slab, with a search for lower electronic states, 2 runs (115 to 128 atoms): 228 to 317 s each on 16 vCPUs (AMD EPYC, Intel Xeon).", "optB88-vdW single point on a slab, with a search for lower electronic states, 2 runs (115 to 128 atoms): 135 to 151 s each on 16 vCPUs (Intel Xeon).", "RPBE single point on a slab, with a search for lower electronic states, 2 runs (115 to 128 atoms): 66 to 85 s each on 16 vCPUs (AMD EPYC).", "rev-vdW-DF2 force constants of an adsorbate by finite differences in the DFT code, 3 runs (128 atoms): 720 to 2,192 s each on 16 vCPUs (AMD EPYC, Intel Xeon)."]}